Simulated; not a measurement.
{"material": "amorphous SiO₂/largely crystalline HfO₂ with an oxide layer of 75% Tb and 25% Pr", "family": "dipole layers between amorphous silica and largely crystalline hafnia", "design": {"dopant": "Pr", "codopant": "Tb", "share": 75}, "added_cations_1e14_per_cm2": {"Pr": 1.81, "Tb": 5.44}, "method": "Learned potentials made this structure. NEP89 quenched the two films, and PET-MAD relaxed them, and then, with every mass set to 25 u, melted the middle of the stack at 5000 K, held it at 3200 K for 4.5 ps, cooled it to 1400 K in 9 ps and then to 100 K, and relaxed it. r²SCAN in our DFT code at 500 eV (PAW, Γ point, dipole correction) then relaxed it for up to 12 steps, towards 0.12 eV/Å. Atoms tagged 0 stayed where the potentials put them, and those tagged 2 moved as one body. The undoped stacks' and crystalline oxides' values were calculated beforehand in our DFT code, with the same PAW files. A threshold shift is the vacuum step of a blank, which is the same stack with a layer of HfO₂, less this stack's. The learned potential is poor for open 4f shells, so it melted La in place of Pr, and only the DFT relaxation tells the two apart. There Pr is trivalent, with its 4f electrons held in the core, so their levels are left out of the gap. The learned potential is poor for open 4f shells, so it melted Y in place of Tb, and only the DFT relaxation tells the two apart. There Tb is trivalent, with its 4f electrons held in the core, so their levels are left out of the gap.", "check_against_measurements": "This method missed its check: for six elements, differences between mean shifts were 0.32 V off, where 0.25 was allowed and predicting no change gives 0.44. That supports a large change's direction, and not its size. The other quantities are unchecked. No measured shift was compared for Pr. No measured shift was compared for Tb.", "limits": "There is no silicon channel, gate metal or fixed charge, and the layer was put at the interface by hand. The potentials have no explicit long-range electrostatics. PET-MAD's energies favour large dipoles more than r²SCAN's do, so it probably exaggerates differences between layers. The slab's free faces can set its gap. The melt's height is fixed by an assumed volume for each oxide, which the added thickness mostly repeats.", "note": "This is one small glass. Its step scatters from glass to glass by 0.6 to 1.2 V, depending on the layer, so only the mean of many is a prediction. A state's shares are as our DFT code divides it among the atoms, and another division would give other shares.", "caution": "Some of these results are doubtful; see the notes after them.", "zero_of_the_shifts": "The blank only adds HfO₂ to HfO₂, which should shift nothing, yet its vacuum step lies 0.26 ± 0.05 V from that of the stack with no layer, for an unknown cause. So the zero of these shifts is unsure by about that much, and those from the blank were mostly more negative than the measured ones.", "threshold_shift_of_all_cells_V": {"mean": -0.464, "standard_error": 0.074, "cells": 128, "mean_from_the_stack_with_no_layer": -0.199}, "r2SCAN": {"vacuum_step_hafnia_less_silica_eV": -0.664, "slab_gap_eV": 4.279, "highest_filled_state_shares": {"Si": 0.01, "O": 0.94, "Hf": 0.04, "Tb": 0.01, "Pr": 0.0}, "lowest_empty_state_shares": {"Si": 0.0, "O": 0.4, "Hf": 0.59, "Tb": 0.0, "Pr": 0.0}, "threshold_shift_V": -1.311, "largest_force_left_eV_per_angstrom": 0.086, "dopants": {"Pr": {"effective_coordination_number": 6.01, "oxygen_bond_angstrom": 2.483, "share_of_its_oxygens_on_Si": 0.71, "share_of_its_oxygens_on_Hf": 0.64}, "Tb": {"effective_coordination_number": 5.38, "oxygen_bond_angstrom": 2.292, "share_of_its_oxygens_on_Si": 0.53, "share_of_its_oxygens_on_Hf": 0.59}}, "Si_O_Si_bridges": 37, "oxygens_on_one_Si": 22, "O_O_bonds": 0}, "structure_from_the_learned_potentials": {"cell_angstrom": [10.5, 10.5, 29.0], "elements": "Si Si O O O Si O Si Si O O Si O O Si O O O O O O Si O O Si Si Si Si O O O Si O O O O Si O Si O O O O O Si O O O Si O O Si O Si O O Si O O O Si O Si O O O O O Si O Si O O O O Hf O Hf O Hf O O Hf O Hf Hf O O Hf O O O Hf O Hf O Hf O O O Hf O Hf O Hf Hf O Hf O O O O O O O O O O O O Hf O O O O Hf Hf O O Hf O O O Hf Hf Hf O Hf O O Hf O O O O O O O Tb O Tb O Tb O O Tb O Pr O Pr O Tb Tb O", "tags": "01101100010001111011011010111101100111011111110010010011101000001100010021211111222212222112121221111122111221211121212122121212122221222111221111111111111111111111", "positions_angstrom": [[5.265, 9.789, 6.14], [7.383, 5.891, 9.148], [2.33, 3.225, 15.728], [4.364, 3.748, 6.545], [8.513, 5.457, 10.258], [2.664, 4.747, 16.169], [2.082, 4.79, 7.196], [4.171, 7.804, 8.153], [0.012, 1.104, 6.867], [4.838, 10.387, 11.357], [4.382, 6.175, 7.873], [0.307, 8.926, 5.875], [2.952, 1.602, 7.35], [3.511, 9.416, 17.97], [9.064, 8.432, 11.311], [9.045, 1.356, 12.389], [7.869, 3.593, 13.0], [5.263, 8.869, 7.518], [9.798, 3.429, 11.073], [10.393, 9.199, 11.831], [6.665, 4.502, 8.666], [3.976, 3.495, 11.923], [1.798, 2.922, 9.095], [0.81, 10.486, 5.979], [6.255, 7.967, 14.656], [8.231, 9.89, 6.112], [1.767, 7.184, 14.408], [9.702, 6.365, 13.564], [2.056, 6.922, 12.743], [2.754, 8.304, 14.875], [0.596, 0.721, 8.365], [8.459, 2.698, 11.74], [2.487, 4.666, 17.786], [3.448, 6.298, 5.504], [4.139, 8.991, 5.214], [4.824, 3.663, 13.274], [3.401, 0.506, 11.379], [7.288, 2.644, 10.535], [2.056, 1.378, 8.683], [7.661, 9.124, 11.317], [9.568, 8.164, 9.7], [4.907, 0.775, 16.848], [6.373, 6.92, 9.801], [0.718, 5.754, 10.706], [9.96, 4.767, 10.191], [2.273, 10.1, 12.118], [1.498, 8.148, 5.084], [10.365, 4.466, 8.672], [0.047, 10.12, 16.809], [6.758, 9.815, 5.454], [2.825, 8.132, 7.295], [6.09, 3.296, 9.616], [8.307, 6.558, 7.965], [2.994, 7.885, 5.687], [3.755, 8.098, 9.709], [2.68, 0.388, 9.805], [1.477, 5.497, 12.132], [8.932, 0.849, 6.504], [7.516, 9.916, 17.759], [9.318, 9.075, 5.186], [3.603, 5.219, 6.765], [0.397, 2.699, 6.756], [4.455, 2.186, 7.152], [5.073, 0.924, 6.314], [4.946, 3.85, 10.659], [0.247, 5.166, 13.139], [5.297, 2.321, 8.551], [10.45, 8.149, 7.294], [1.056, 3.74, 7.865], [6.375, 6.727, 15.694], [9.045, 8.014, 8.123], [8.076, 9.159, 7.545], [2.057, 5.672, 23.856], [4.604, 6.146, 18.593], [9.053, 5.672, 23.852], [0.331, 8.377, 19.59], [6.894, 1.462, 14.936], [3.868, 4.073, 19.319], [0.12, 7.474, 14.426], [7.314, 10.11, 19.682], [9.046, 2.863, 23.912], [2.052, 0.422, 23.862], [0.304, 1.714, 23.49], [0.308, 0.46, 21.906], [7.161, 10.269, 15.908], [9.059, 9.551, 22.392], [9.058, 0.423, 23.864], [0.303, 3.186, 22.104], [3.805, 6.962, 23.488], [1.363, 10.378, 15.913], [5.302, 9.66, 20.168], [5.554, 8.112, 23.915], [7.558, 6.179, 19.896], [5.55, 0.422, 23.848], [5.643, 5.382, 17.055], [7.312, 0.455, 21.906], [2.056, 4.3, 22.385], [6.578, 4.109, 15.459], [0.422, 3.012, 19.21], [3.327, 2.159, 19.173], [7.365, 3.099, 18.945], [6.242, 1.397, 19.227], [9.05, 4.297, 22.386], [7.291, 5.708, 21.906], [0.401, 5.105, 19.474], [4.424, 0.609, 18.81], [8.374, 2.83, 17.184], [5.548, 4.302, 22.389], [2.057, 2.864, 23.913], [3.274, 2.056, 11.765], [2.055, 8.114, 23.914], [10.476, 8.662, 17.576], [9.498, 6.783, 19.531], [5.34, 3.524, 17.773], [7.309, 8.432, 22.103], [1.865, 9.501, 20.245], [5.55, 5.67, 23.867], [9.293, 9.661, 20.259], [3.793, 0.453, 21.901], [4.182, 5.018, 15.691], [5.555, 9.544, 22.385], [5.547, 2.862, 23.913], [1.626, 6.901, 19.436], [3.806, 8.429, 22.095], [7.445, 5.34, 18.063], [3.8, 1.713, 23.482], [3.462, 9.955, 15.846], [3.802, 3.176, 22.087], [5.822, 4.285, 20.206], [7.304, 6.962, 23.49], [0.308, 8.432, 22.093], [0.309, 5.71, 21.901], [7.297, 3.182, 22.094], [10.45, 1.286, 19.941], [0.308, 6.966, 23.484], [2.056, 9.55, 22.387], [3.809, 5.706, 21.904], [8.186, 2.911, 15.127], [2.162, 4.462, 20.349], [10.111, 2.44, 14.987], [7.3, 1.716, 23.484], [9.06, 8.112, 23.916], [10.338, 5.067, 17.508], [8.58, 1.617, 19.802], [8.633, 5.731, 14.573], [9.022, 7.069, 12.278], [7.09, 7.974, 19.473], [7.716, 8.668, 14.764], [1.634, 8.76, 10.574], [2.695, 4.503, 11.967], [4.64, 2.542, 15.392], [5.383, 9.168, 15.317], [6.444, 5.162, 13.627], [1.8, 5.88, 15.377], [3.542, 0.888, 14.578], [3.662, 7.924, 19.571], [9.313, 10.379, 15.786], [0.247, 0.515, 13.619], [8.851, 4.389, 20.19], [9.037, 6.758, 16.744], [5.821, 7.357, 13.218], [5.679, 8.421, 11.174], [0.448, 2.903, 16.983], [0.18, 0.712, 18.024]]}, "structure_after_r2SCAN": {"cell_angstrom": [10.5, 10.5, 29.0], "elements": "Si Si O O O Si O Si Si O O Si O O Si O O O O O O Si O O Si Si Si Si O O O Si O O O O Si O Si O O O O O Si O O O Si O O Si O Si O O Si O O O Si O Si O O O O O Si O Si O O O O Hf O Hf O Hf O O Hf O Hf Hf O O Hf O O O Hf O Hf O Hf O O O Hf O Hf O Hf Hf O Hf O O O O O O O O O O O O Hf O O O O Hf Hf O O Hf O O O Hf Hf Hf O Hf O O Hf O O O O O O O Tb O Tb O Tb O O Tb O Pr O Pr O Tb Tb O", "tags": "01101100010001111011011010111101100111011111110010010011101000001100010021211111222212222112121221111122111221211121212122121212122221222111221111111111111111111111", "positions_angstrom": [[5.265, 9.789, 6.14], [7.364, 5.906, 9.141], [2.447, 3.488, 15.314], [4.364, 3.748, 6.545], [8.489, 5.491, 10.262], [2.759, 5.01, 15.744], [2.082, 4.79, 7.196], [4.171, 7.804, 8.153], [0.012, 1.104, 6.867], [4.858, 10.632, 11.335], [4.382, 6.175, 7.873], [0.307, 8.926, 5.875], [2.952, 1.602, 7.35], [3.481, 9.669, 17.646], [9.067, 8.695, 11.201], [8.868, 1.515, 12.446], [7.831, 3.884, 12.802], [5.263, 8.869, 7.518], [9.789, 3.457, 11.024], [10.363, 9.517, 11.709], [6.665, 4.502, 8.666], [3.896, 3.632, 11.794], [1.798, 2.924, 9.089], [0.81, 10.486, 5.979], [6.333, 8.243, 14.421], [8.231, 9.89, 6.112], [1.768, 7.462, 14.154], [9.686, 6.611, 13.42], [1.972, 7.196, 12.458], [2.839, 8.5, 14.606], [0.596, 0.721, 8.365], [8.387, 2.821, 11.679], [2.542, 4.908, 17.355], [3.448, 6.298, 5.504], [4.139, 8.991, 5.214], [4.832, 3.785, 13.073], [3.389, 0.656, 11.398], [7.222, 2.676, 10.506], [2.056, 1.378, 8.683], [7.675, 9.396, 11.07], [9.602, 8.237, 9.662], [4.852, 1.028, 16.583], [6.361, 6.956, 9.771], [0.692, 5.842, 10.559], [9.938, 4.813, 10.161], [2.287, 10.218, 12.121], [1.498, 8.148, 5.084], [10.365, 4.466, 8.672], [0.082, 10.431, 16.461], [6.758, 9.815, 5.454], [2.825, 8.132, 7.295], [6.044, 3.327, 9.588], [8.307, 6.558, 7.965], [2.994, 7.885, 5.687], [3.765, 8.156, 9.687], [2.692, 0.424, 9.811], [1.444, 5.689, 11.984], [8.932, 0.849, 6.504], [7.598, 10.301, 17.393], [9.318, 9.075, 5.186], [3.603, 5.219, 6.765], [0.397, 2.699, 6.756], [4.455, 2.186, 7.152], [5.073, 0.924, 6.314], [4.844, 3.942, 10.512], [0.209, 5.402, 12.981], [5.297, 2.321, 8.551], [10.45, 8.149, 7.294], [1.056, 3.74, 7.865], [6.414, 7.057, 15.51], [9.045, 8.014, 8.123], [8.076, 9.159, 7.545], [2.007, 6.013, 23.477], [4.561, 6.411, 18.285], [9.002, 6.013, 23.474], [0.286, 8.702, 19.244], [6.909, 1.804, 14.712], [3.808, 4.345, 18.967], [0.126, 7.737, 14.241], [7.281, 10.423, 19.304], [8.996, 3.203, 23.533], [2.001, 0.762, 23.483], [0.254, 2.054, 23.111], [0.257, 0.801, 21.528], [7.285, 10.575, 15.536], [9.009, 9.892, 22.014], [9.007, 0.764, 23.485], [0.253, 3.527, 21.725], [3.754, 7.302, 23.11], [1.407, 10.599, 15.559], [5.277, 9.948, 19.825], [5.504, 8.452, 23.537], [7.48, 6.505, 19.536], [5.5, 0.762, 23.47], [5.619, 5.662, 16.76], [7.262, 0.795, 21.527], [2.005, 4.64, 22.006], [6.588, 4.403, 15.225], [0.374, 3.352, 18.894], [3.238, 2.433, 18.804], [7.338, 3.384, 18.624], [6.187, 1.685, 18.877], [9.0, 4.638, 22.008], [7.24, 6.049, 21.527], [0.312, 5.439, 19.153], [4.353, 0.876, 18.512], [8.387, 3.148, 16.909], [5.497, 4.642, 22.01], [2.007, 3.205, 23.534], [3.115, 2.226, 11.656], [2.005, 8.455, 23.535], [10.421, 8.989, 17.229], [9.42, 7.129, 19.166], [5.279, 3.796, 17.423], [7.259, 8.773, 21.725], [1.802, 9.858, 19.872], [5.5, 6.01, 23.488], [9.242, 9.98, 19.892], [3.742, 0.793, 21.522], [4.252, 5.388, 15.272], [5.505, 9.884, 22.006], [5.497, 3.203, 23.534], [1.564, 7.223, 19.086], [3.756, 8.769, 21.717], [7.415, 5.615, 17.742], [3.749, 2.053, 23.103], [3.519, 10.198, 15.532], [3.752, 3.517, 21.709], [5.778, 4.59, 19.849], [7.254, 7.302, 23.111], [0.257, 8.773, 21.715], [0.259, 6.05, 21.522], [7.247, 3.523, 21.715], [10.441, 1.606, 19.559], [0.257, 7.306, 23.105], [2.006, 9.891, 22.008], [3.759, 6.046, 21.526], [8.234, 3.252, 14.871], [2.115, 4.806, 19.966], [10.172, 2.823, 14.711], [7.25, 2.056, 23.106], [9.01, 8.452, 23.537], [10.35, 5.416, 17.193], [8.563, 1.931, 19.452], [8.636, 5.948, 14.423], [9.011, 7.336, 12.151], [7.036, 8.285, 19.009], [7.828, 8.87, 14.516], [1.641, 8.837, 10.578], [2.693, 4.727, 11.896], [4.724, 2.771, 15.161], [5.483, 9.496, 14.992], [6.336, 5.4, 13.389], [1.822, 6.093, 14.998], [3.604, 1.109, 14.25], [3.624, 8.183, 19.248], [9.388, 10.725, 15.394], [0.337, 0.868, 13.403], [8.801, 4.733, 19.847], [8.943, 7.114, 16.5], [5.861, 7.617, 13.009], [5.706, 8.657, 11.013], [0.558, 3.296, 16.662], [0.208, 1.056, 17.637]]}, "notes_on_the_results": {"known_limit": "Where our DFT code holds a lanthanide's 4f shell in the core, it uses pslibrary's PAW files with an added f projector. That projector was set by agreement with VASP, so a repeat in VASP isn't wholly independent. "}, "run_times": ["melt and quench of 2 cells with the learned potential PET-MAD, 64 runs (164 atoms): 2,642 to 5,636 s each on 4 vCPUs (AMD EPYC, Intel Xeon).", "r²SCAN relaxation in our DFT code, 128 runs (164 atoms): 145 to 1,518 s each on 16 vCPUs (AMD EPYC, Intel Xeon).", "HSE06 single point in our DFT code, 4 runs (164 atoms): 459 to 726 s each on 16 vCPUs (AMD EPYC)."]}